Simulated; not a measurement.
{"material": "amorphous SiO₂/largely crystalline HfO₂ with an oxide layer of 75% Rb and 25% Y", "family": "dipole layers between amorphous silica and largely crystalline hafnia", "design": {"dopant": "Rb", "codopant": "Y", "share": 25}, "added_cations_1e14_per_cm2": {"Rb": 5.44, "Y": 1.81}, "method": "Learned potentials made this structure. NEP89 quenched the two films, and PET-MAD relaxed them, and then, with every mass set to 25 u, melted the middle of the stack at 5000 K, held it at 3200 K for 4.5 ps, cooled it to 1400 K in 9 ps and then to 100 K, and relaxed it. r²SCAN at 500 eV (PAW, Γ point, dipole correction) then relaxed it for up to 12 steps, towards 0.12 eV/Å. Atoms tagged 0 stayed where the potentials put them, and those tagged 2 moved as one body. The undoped stacks' and crystalline oxides' values were calculated beforehand in the DFT code, with the same PAW files. A threshold shift is the vacuum step of a blank, which is the same stack with a layer of HfO₂, less this stack's.", "check_against_measurements": "This method missed its check: for six elements, differences between mean shifts were 0.32 V off, where 0.25 was allowed and predicting no change gives 0.44. That supports a large change's direction, and not its size. The other quantities are unchecked. No measured shift was compared for Rb. Measured with Y alone, in other stacks: −0.14 V for 0.1 nm of its oxide, and −0.22 V for 0.7 nm (Zheng et al., IEEE Transactions on Electron Devices, 2022).", "limits": "There is no silicon channel, gate metal or fixed charge, and the layer was put at the interface by hand. The potentials have no explicit long-range electrostatics. PET-MAD's energies favour large dipoles more than r²SCAN's do, so it probably exaggerates differences between layers. The slab's free faces can set its gap. The melt's height is fixed by an assumed volume for each oxide, which the added thickness mostly repeats.", "note": "This is one small glass. Its step scatters from glass to glass by 0.6 to 1.2 V, depending on the layer, so only the mean of many is a prediction. A state's shares are as the DFT code divides it among the atoms, and another division would give other shares.", "zero_of_the_shifts": "The blank only adds HfO₂ to HfO₂, which should shift nothing, yet its vacuum step lies 0.26 ± 0.05 V from that of the stack with no layer, for an unknown cause. So the zero of these shifts is unsure by about that much, and those from the blank were mostly more negative than the measured ones.", "threshold_shift_of_all_cells_V": {"mean": -1.668, "standard_error": 0.107, "cells": 122, "mean_from_the_stack_with_no_layer": -1.406}, "r2SCAN": {"vacuum_step_hafnia_less_silica_eV": 0.448, "slab_gap_eV": 3.112, "highest_filled_state_shares": {"O": 0.94, "Si": 0.0, "Hf": 0.05, "Rb": 0.01, "Y": 0.0}, "lowest_empty_state_shares": {"O": 0.65, "Si": 0.31, "Hf": 0.0, "Rb": 0.04, "Y": 0.0}, "threshold_shift_V": -1.817, "largest_force_left_eV_per_angstrom": 0.099, "dopants": {"Rb": {"effective_coordination_number": 4.64, "oxygen_bond_angstrom": 2.932, "share_of_its_oxygens_on_Si": 0.68, "share_of_its_oxygens_on_Hf": 0.43}, "Y": {"effective_coordination_number": 5.75, "oxygen_bond_angstrom": 2.287, "share_of_its_oxygens_on_Si": 0.5, "share_of_its_oxygens_on_Hf": 0.67}}, "Si_O_Si_bridges": 43, "oxygens_on_one_Si": 10, "O_O_bonds": 0}, "structure_from_the_learned_potentials": {"cell_angstrom": [10.5, 10.5, 29.0], "elements": "O O Si O O O O Si Si O O Si O O O Si O O Si Si Si O O Si O O O Si O O Si Si O O O O O Si Si O O O Si Si O O Si O O Si O O O O O O O O O Si O Si Si O O O O Si Si O O Si Hf O O O Hf Hf O O O Hf O Hf O Hf Hf O O Hf Hf O O O O Hf O O O O Hf Hf O Hf Hf O O O O O O O O O Hf Hf Hf Hf O O O O O Hf O O Hf O O O O Hf O O O Hf Hf O O O Hf O O O O Rb Rb O O O Rb O Rb Rb Y O Y Rb", "tags": "10001011101011000110110111110011001110110101000100010101111001010000100011221212111121222222212221121212211211221112122212211111111212221122122111111111111111", "positions_angstrom": [[9.399, 4.356, 14.857], [0.514, 7.755, 7.871], [7.578, 5.099, 5.91], [5.448, 2.96, 7.264], [10.161, 9.984, 10.679], [6.96, 9.418, 5.692], [9.628, 5.275, 12.295], [10.006, 4.141, 16.406], [2.662, 0.526, 9.329], [1.35, 4.02, 5.325], [1.11, 6.969, 11.592], [0.034, 3.964, 6.31], [1.292, 1.309, 9.612], [5.386, 9.443, 12.13], [3.249, 5.728, 5.556], [6.077, 6.374, 8.163], [7.47, 6.648, 5.336], [10.029, 6.056, 9.74], [10.209, 1.001, 9.983], [3.808, 7.034, 6.32], [4.971, 1.456, 14.287], [5.147, 1.271, 15.903], [5.039, 7.69, 5.491], [8.81, 9.203, 11.077], [9.628, 2.074, 10.951], [7.79, 9.189, 9.808], [6.506, 0.77, 10.678], [3.765, 5.592, 9.696], [6.71, 7.757, 7.596], [0.316, 5.029, 7.501], [6.537, 10.147, 9.453], [4.287, 9.348, 10.929], [4.504, 6.445, 7.694], [2.979, 3.756, 7.397], [8.897, 4.694, 17.48], [3.308, 0.142, 10.775], [1.321, 4.847, 13.824], [4.164, 3.02, 8.221], [10.302, 5.32, 13.852], [9.068, 7.693, 11.523], [4.05, 3.232, 5.073], [2.24, 6.01, 9.033], [5.555, 2.891, 5.657], [10.115, 6.487, 11.33], [9.461, 0.794, 8.504], [3.743, 1.508, 8.629], [9.966, 0.881, 6.974], [5.162, 9.296, 9.547], [0.534, 10.145, 6.662], [2.902, 4.169, 5.805], [2.411, 9.718, 8.401], [5.526, 6.103, 9.695], [6.595, 4.036, 5.145], [4.632, 3.01, 14.008], [0.008, 2.388, 6.697], [6.35, 1.099, 13.401], [8.033, 9.916, 12.342], [2.983, 7.243, 13.496], [3.365, 8.069, 10.995], [0.559, 6.25, 8.512], [9.084, 4.483, 5.744], [6.553, 0.084, 12.19], [1.488, 8.949, 7.315], [4.208, 3.99, 9.518], [8.576, 0.774, 6.164], [6.12, 1.372, 5.482], [6.996, 5.216, 7.445], [7.029, 0.372, 6.418], [2.678, 6.961, 11.988], [2.605, 8.134, 6.429], [6.599, 0.377, 8.043], [6.583, 7.89, 5.972], [1.402, 1.997, 17.768], [2.518, 9.179, 20.199], [6.383, 5.462, 23.919], [1.464, 0.214, 22.113], [4.276, 3.913, 19.48], [2.575, 8.961, 22.395], [10.421, 5.641, 20.008], [9.241, 3.712, 21.915], [3.785, 0.379, 13.981], [4.579, 6.876, 17.051], [0.111, 7.344, 18.079], [1.41, 5.407, 18.676], [3.941, 1.964, 23.883], [1.495, 8.825, 18.335], [10.489, 0.211, 23.5], [3.994, 0.215, 21.919], [9.19, 1.964, 23.875], [2.578, 1.964, 22.404], [7.825, 5.461, 22.391], [9.188, 5.467, 23.871], [6.385, 8.957, 23.92], [2.429, 1.764, 16.072], [1.132, 1.962, 23.927], [5.24, 0.208, 23.504], [3.992, 3.711, 21.92], [3.647, 5.672, 15.823], [5.259, 9.243, 19.408], [6.711, 3.709, 22.112], [6.215, 7.659, 19.953], [5.238, 7.209, 23.498], [4.555, 8.649, 16.223], [5.239, 3.71, 23.505], [7.827, 1.961, 22.397], [7.873, 5.68, 20.287], [7.842, 8.782, 20.391], [1.462, 3.712, 22.114], [5.243, 6.072, 19.069], [7.366, 3.481, 19.174], [9.239, 7.211, 21.908], [6.711, 0.21, 22.11], [3.435, 5.631, 11.312], [4.706, 1.999, 19.74], [9.212, 3.847, 19.778], [10.486, 3.712, 23.503], [3.875, 0.178, 19.754], [2.575, 5.464, 22.397], [1.131, 5.464, 23.921], [9.243, 0.216, 21.912], [10.49, 9.0, 19.987], [3.989, 7.209, 21.913], [6.384, 1.958, 23.924], [3.365, 10.269, 15.919], [9.21, 1.834, 20.122], [2.653, 7.061, 17.985], [0.174, 0.487, 20.258], [2.822, 3.637, 18.114], [7.566, 7.28, 18.451], [5.332, 3.958, 17.707], [1.996, 1.522, 20.124], [10.486, 7.211, 23.495], [0.432, 0.268, 18.249], [1.458, 7.212, 22.103], [3.942, 8.96, 23.87], [7.825, 8.96, 22.389], [6.986, 5.172, 18.104], [0.852, 5.057, 16.63], [6.709, 7.211, 22.102], [1.133, 8.958, 23.92], [9.311, 7.351, 19.702], [9.19, 8.962, 23.865], [3.94, 5.464, 23.875], [2.752, 5.18, 20.206], [6.318, 6.118, 16.412], [2.473, 2.949, 12.178], [7.055, 1.046, 18.127], [10.317, 2.554, 16.523], [3.044, 0.069, 17.95], [0.456, 3.504, 18.831], [5.519, 5.821, 13.63], [1.75, 9.034, 16.188], [7.655, 3.69, 10.336], [9.798, 1.645, 13.874], [1.765, 6.809, 15.313], [10.246, 6.836, 14.4], [3.93, 3.454, 16.114], [8.393, 8.018, 15.939]]}, "structure_after_r2SCAN": {"cell_angstrom": [10.5, 10.5, 29.0], "elements": "O O Si O O O O Si Si O O Si O O O Si O O Si Si Si O O Si O O O Si O O Si Si O O O O O Si Si O O O Si Si O O Si O O Si O O O O O O O O O Si O Si Si O O O O Si Si O O Si Hf O O O Hf Hf O O O Hf O Hf O Hf Hf O O Hf Hf O O O O Hf O O O O Hf Hf O Hf Hf O O O O O O O O O Hf Hf Hf Hf O O O O O Hf O O Hf O O O O Hf O O O Hf Hf O O O Hf O O O O Rb Rb O O O Rb O Rb Rb Y O Y Rb", "tags": "10001011101011000110110111110011001110110101000100010101111001010000100011221212111121222222212221121212211211221112122212211111111212221122122111111111111111", "positions_angstrom": [[9.424, 4.384, 14.778], [0.514, 7.755, 7.871], [7.578, 5.099, 5.91], [5.448, 2.96, 7.264], [10.161, 10.005, 10.679], [6.96, 9.418, 5.692], [9.633, 5.286, 12.245], [9.993, 4.202, 16.343], [2.658, 0.526, 9.332], [1.35, 4.02, 5.325], [1.104, 7.02, 11.512], [0.034, 3.964, 6.31], [1.288, 1.315, 9.599], [5.386, 9.439, 12.121], [3.249, 5.728, 5.556], [6.077, 6.374, 8.163], [7.47, 6.648, 5.336], [10.013, 6.063, 9.717], [10.205, 1.017, 9.98], [3.808, 7.034, 6.32], [4.961, 1.513, 14.257], [5.126, 1.318, 15.864], [5.039, 7.69, 5.491], [8.809, 9.222, 11.07], [9.612, 2.096, 10.932], [7.801, 9.214, 9.791], [6.486, 0.777, 10.674], [3.754, 5.59, 9.705], [6.71, 7.757, 7.596], [0.316, 5.029, 7.501], [6.532, 10.154, 9.456], [4.287, 9.334, 10.921], [4.504, 6.445, 7.694], [2.979, 3.756, 7.397], [8.88, 4.81, 17.369], [3.302, 0.123, 10.768], [1.352, 4.841, 13.706], [4.164, 3.02, 8.221], [10.347, 5.332, 13.786], [9.058, 7.707, 11.496], [4.05, 3.232, 5.073], [2.242, 6.01, 9.006], [5.555, 2.891, 5.657], [10.112, 6.507, 11.303], [9.461, 0.794, 8.504], [3.743, 1.508, 8.629], [9.966, 0.881, 6.974], [5.165, 9.294, 9.537], [0.534, 10.145, 6.662], [2.902, 4.169, 5.805], [2.411, 9.718, 8.401], [5.522, 6.107, 9.69], [6.595, 4.036, 5.145], [4.653, 3.069, 13.965], [0.008, 2.388, 6.697], [6.344, 1.124, 13.381], [8.023, 9.93, 12.328], [2.952, 7.302, 13.461], [3.39, 8.037, 10.952], [0.559, 6.25, 8.512], [9.084, 4.483, 5.744], [6.539, 0.094, 12.188], [1.488, 8.949, 7.315], [4.209, 3.994, 9.508], [8.576, 0.774, 6.164], [6.12, 1.372, 5.482], [6.996, 5.216, 7.445], [7.029, 0.372, 6.418], [2.657, 6.966, 11.966], [2.605, 8.134, 6.429], [6.599, 0.377, 8.043], [6.583, 7.89, 5.972], [1.369, 2.064, 17.716], [2.462, 9.257, 20.115], [6.337, 5.532, 23.852], [1.418, 0.284, 22.046], [4.236, 3.974, 19.416], [2.529, 9.031, 22.328], [10.386, 5.697, 19.955], [9.195, 3.782, 21.847], [3.768, 0.46, 13.912], [4.564, 6.922, 16.98], [0.096, 7.388, 18.023], [1.369, 5.478, 18.621], [3.895, 2.034, 23.816], [1.466, 8.886, 18.275], [10.443, 0.28, 23.433], [3.948, 0.284, 21.852], [9.144, 2.033, 23.807], [2.532, 2.034, 22.337], [7.779, 5.531, 22.324], [9.142, 5.536, 23.803], [6.338, 9.027, 23.852], [2.39, 1.818, 16.009], [1.086, 2.032, 23.86], [5.194, 0.278, 23.437], [3.946, 3.781, 21.853], [3.643, 5.714, 15.74], [5.222, 9.321, 19.374], [6.664, 3.779, 22.045], [6.188, 7.731, 19.896], [5.192, 7.279, 23.43], [4.521, 8.697, 16.15], [5.193, 3.78, 23.438], [7.781, 2.031, 22.33], [7.822, 5.727, 20.213], [7.803, 8.849, 20.317], [1.415, 3.782, 22.046], [5.216, 6.176, 18.964], [7.372, 3.528, 19.055], [9.193, 7.28, 21.841], [6.665, 0.28, 22.042], [3.402, 5.62, 11.308], [4.677, 2.068, 19.679], [9.192, 3.892, 19.721], [10.44, 3.782, 23.435], [3.837, 0.254, 19.691], [2.529, 5.533, 22.33], [1.085, 5.534, 23.854], [9.197, 0.285, 21.845], [10.448, 9.045, 19.918], [3.943, 7.279, 21.846], [6.338, 2.028, 23.856], [3.329, 10.319, 15.86], [9.232, 1.893, 20.035], [2.62, 7.116, 17.848], [0.153, 0.515, 20.205], [2.794, 3.669, 18.056], [7.55, 7.339, 18.389], [5.288, 4.048, 17.652], [1.966, 1.575, 20.034], [10.44, 7.281, 23.427], [0.431, 0.313, 18.184], [1.412, 7.282, 22.035], [3.895, 9.029, 23.802], [7.779, 9.03, 22.322], [6.973, 5.235, 18.033], [0.852, 5.103, 16.545], [6.663, 7.281, 22.035], [1.087, 9.028, 23.852], [9.276, 7.402, 19.643], [9.144, 9.032, 23.798], [3.893, 5.534, 23.808], [2.727, 5.271, 20.122], [6.309, 6.175, 16.329], [2.478, 2.898, 12.207], [7.036, 1.045, 18.132], [10.275, 2.61, 16.479], [3.045, 0.111, 17.871], [0.429, 3.594, 18.742], [5.504, 5.903, 13.629], [1.711, 9.103, 16.102], [7.568, 3.701, 10.645], [9.849, 1.611, 13.906], [1.77, 6.884, 15.314], [10.293, 6.857, 14.301], [3.899, 3.52, 16.065], [8.424, 7.985, 15.885]]}, "run_times": ["melt and quench of 2 cells with the learned potential PET-MAD, 64 runs (158 atoms): 3,027 to 5,849 s each on 4 vCPUs (AMD EPYC).", "r²SCAN relaxation, 123 runs (158 atoms): 144 to 1,060 s each on 16 vCPUs (AMD EPYC, Intel Xeon).", "HSE06 single point, 4 runs (158 atoms): 428 to 952 s each on 16 vCPUs (AMD EPYC, Intel Xeon)."]}